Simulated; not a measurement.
{"formula": "KAu(IO3)4", "space_group": "C2", "property": "surface energy and band edges", "of": {"face": "(1 1 -1)", "terminations": ["1.5 O (out of 2 O), with O at 0.30 Å and AuI at 0.96 Å beneath it as cut", "0.5 O (out of 2 O), with O at 0.34 Å beneath it as cut"]}, "method": {"name": "r²SCAN on a slab", "program": "dft"}, "notes": ["The cut shares one plane's atoms unevenly between the two sides, and a face that ends in a whole plane can have very different values.", "The cut breaks 7.0 K–O (2.87 to 3.47 Å) and 0.8 I–O (1.81 Å) bonds per nm², for the two new faces together.", "The slab's two sides differ, so its energy and stress are their means, and any pair of numbers is in the order of the terminations.", "The slab is bare and stoichiometric. A learned potential (PET-OMat) chose its cut.", "The values leave out spin–orbit coupling.", "The remaining notes are on the crystal's structure and ground state.", "In our tests on compounds of Rh, Ir, Pd, Pt or Au with oxygen or a halogen, the gap in r²SCAN was typically 30 to 50% narrower than HSE06's, which may itself be too wide."], "caution": "Some of these results are doubtful; see the notes after them.", "values": {"mean_surface_energy_J_per_m2": null, "ionisation_energy_eV": null, "electron_affinity_eV": null}, "structure": {"cell": {"a": 13.477, "b": 5.485, "c": 8.373, "beta": 108.96}, "sites": [["K", "2a", 0, -0.008, 0], ["Au", "2b", 0, 0.8187, 0.5], ["I", "4c", 0.1533, 0.506, 0.3423], ["I", "4c", 0.1786, 0.5553, 0.8341], ["O", "4c", 0.0263, 0.4297, 0.1983], ["O", "4c", 0.1029, 0.8366, 0.7308], ["O", "4c", 0.1177, 0.82, 0.4043], ["O", "4c", 0.15, 0.3466, 0.5291], ["O", "4c", 0.1984, 0.1473, 0.1888], ["O", "4c", 0.1962, 0.6819, 0.0409]], "relaxed_in": "r²SCAN", "starting_structure": "a calculated one from the Materials Project", "slab": {"atoms": 180, "thickness_A": 22.6, "surface_cell": {"a": 9.29, "b": 14.55, "gamma": 106.8}}}, "ground_state": {"method": "r²SCAN", "program": "dft", "energy_above_hull_meV_per_atom": 0, "magnetic_order": "none"}, "notes_on_the_results": {"notes": ["As cut, the slab has an electric field inside, from a polar cut or from charge that passes between its sides, and it wasn't relaxed. Another termination of this face needn't have one. Such a field tilts a slab's levels, and makes its energy depend on its thickness. So its figures are unreliable, and none is given as a value."], "on_the_method": {"known_error": "None applies, since it gives no value."}}, "run_times": {"this_property": ["The learned potential PET-OMat, first guess at the structure, which DFT may not use (18 atoms): 10 s on 4 vCPUs (Intel Xeon).", "The learned potential PET-OMat, screening and relaxations of candidate slabs, 5 runs (at most 128 atoms): from 96 s (1 face) to 19 min (13 faces) on 16 vCPUs (AMD EPYC), summing to 33 min.", "r²SCAN single point, 13 runs: from 22 s (54 atoms, 12 k-points, cell with vacuum) to 23 min (180 atoms, 24 k-points, cell with vacuum) on 16 vCPUs, summing to 51 min.", "r²SCAN single point, 5 runs: from 30 s (18 atoms, 48 k-points) to 50 s (36 atoms, 6 k-points, cell with vacuum) on 4 vCPUs (Intel Xeon), summing to 3.2 min.", "r²SCAN relaxation in a fixed cell, 3 runs (cell with vacuum): from 37 s (54 atoms, 6 k-points, 6 steps) to 71 s (72 atoms, 3 k-points, 10 steps) on 16 vCPUs (Intel Xeon), summing to 2.5 min.", "r²SCAN single point with band energies (54 atoms, 12 k-points, bands at 22 k-points, cell with vacuum): 1.7 min on 16 vCPUs (Intel Xeon).", "r²SCAN single point with band energies, 2 runs (18 atoms, bands at 1 k-point): 27 s (36 k-points) and 27 s (30 k-points) on 4 vCPUs (Intel Xeon).", "HSE06 single point with band energies (18 atoms, 36 k-points, bands at 3 k-points): 70 s on 16 vCPUs (Intel Xeon).", "HSE06 single point (36 atoms, 6 k-points, cell with vacuum): 2.2 min on 16 vCPUs (Intel Xeon).", "Together these used 25 vCPU-hours.", "These runs were for 6 cuts of its faces together."]}}